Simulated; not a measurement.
{"formula": "Sc6ON2", "space_group": "C2/m", "property": "magnetic ground state among collinear orders", "method": {"name": "r²SCAN", "program": "dft", "known_error": "On metals with no moment on V to Ni or in an f shell in our tests, it told rightly whether a magnet has a net moment or is an antiferromagnet in 4 of 7, gave moments to 7 of 18 that have no magnetic order, and made weak magnets' moments several times too large. Its competing phases and elements may have used any of our builds. Put on one zero, their energies agreed within 0.13 meV per atom in nine of ten, but about one magnetic run in fifty ended in another state."}, "notes": ["The moments are spins alone, and a site's is that within a sphere whose radius is about 0.4 of its atom's shortest bond.", "A label such as Sc1 counts that element's sites, in the structure's order."], "caution": "Some of these results are doubtful; see the notes after them.", "structure": {"cell": {"a": 14.039, "b": 3.216, "c": 6.475, "beta": 103.8}, "sites": [["Sc", "4i", 0.1636, 0, 0.0952], ["Sc", "4i", 0.1702, 0, 0.5712], ["Sc", "4i", 0.4956, 0, 0.7568], ["O", "2a", 0, 0, 0], ["N", "4i", 0.3341, 0, 0.6685]], "relaxed_in": "r²SCAN", "starting_structure": "a calculated one from the Alexandria database"}, "values": {"magnetic_order": "antiferromagnetic", "kind_of_order_is_decided_in_this_method": true, "net_moment_μB_per_formula_unit": 0.0, "site_moments_μB": {"Sc1": [0.07, -0.07], "Sc2": [0.07, -0.07], "Sc3": [0.11, -0.11]}, "list_of_orders": [{"order": "the ground state's order", "energy_meV_per_magnetic_atom": -4.6}, {"order": "no moments", "energy_meV_per_magnetic_atom": 0}]}, "ground_state": {"method": "r²SCAN", "program": "dft", "energy_above_hull_meV_per_atom": 95}, "notes_on_the_results": {"notes": ["By their coarse meshes of k-points, the list's energies can be several meV off.", "Spins are opposed in all of the Sc1–Sc2 pairs at 3.06 Å and in all of the Sc2–Sc2 pairs at 3.07 Å. The spins form alternating (111) layers, 1.4 Å apart. The pairs that O or N bridges at over 140° are Sc–N–Sc at 4.44 Å (179°), all opposed; and Sc–O–Sc at 4.46 Å (180°) and 4.48 Å (180°), all opposed. Only some starts reach its moments, and DFT often gives such a metal moments that the real one lacks, so this one's may not be real.", "This is the lowest state found from ten collinear starts. The list's distances and energies, per Sc, are from rougher runs with fewer k-points, on the structure relaxed from parallel spins. With the two compared states relaxed and with the full k-points, this state lies 4.9 meV per Sc below the state without moments."]}}